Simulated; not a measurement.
{"formula": "V3Si2O8", "space_group": "Pc", "property": "phonon spectrum", "method": {"name": "harmonic phonons by finite displacements in r²SCAN+U", "program": "The DFT code for the forces and phonopy 4.13 for the interpolation, with our own scripts for the force constants and sums", "known_error": "In our tests of r²SCAN on magnetic insulators, mostly with a U, the highest optical frequency at Γ, without any longitudinal shift, was typically 1% from the measured one and at worst 35% (17 crystals), and the entropy, which lacks the spins' part, up to 22% too low (4)."}, "notes": ["The force constants are from frozen waves at 8 distinct wavevectors, on a superlattice that is at least 11 Å across.", "Its magnetic state has less symmetry than its space group, as has any distortion that comes with it, which can split modes, and where it makes two kinds of one named point, the softer is listed.", "The LO–TO splitting is from Born charges and ε∞ found by perturbation theory with PBEsol+U, on the crystal as relaxed in PBEsol+U, with a U of 2.4 eV on V, so the longitudinal modes and the highest frequency are less sure than the rest.", "The optical frequencies at Γ are without the shift of the longitudinal modes.", "The sums over the modes are given whether or not the crystal survives to each temperature, and leave out anharmonicity, thermal expansion and the spins' part.", "An instability between the calculated wavevectors could be missed, as could a weak one to a uniform strain.", "The Debye temperature is that of a Debye spectrum with the same mean frequency, and can lie far from the usual one, which rests on the sound waves.", "The dispersion's lines are in the reciprocal axes of the conventional cell, and run from Γ up to the wave that doubles the primitive cell. A point with * is interpolated, which is least sure for the lowest branches, and can make a real mode imaginary. At ζ = 0 the longitudinal modes have their shift for that direction. The moments make some equivalent directions unlike. Each line is only one of those, and its indices don't say which.", "Wavevectors q are in the reciprocal axes of the conventional cell.", "The remaining notes are on the crystal's structure and ground state.", "In our tests on oxides, the gap in r²SCAN with a U missed measured ones by 0.5 eV on average, and was about as often too wide as too narrow.", "r²SCAN+U can choose the wrong magnetic order, or give one to a crystal that really has none.", "With a U, an order of the d orbitals can distort a crystal far more than it really does."], "caution": "Some of these results are doubtful; see the notes after them.", "structure": {"cell": {"a": 6.258, "b": 8.033, "c": 5.877, "beta": 117.11}, "sites": [["V", "2a", 0, 0.0003, 0], ["V", "2a", 0.2698, 0.2537, 0.3781], ["V", "2a", 0.5235, 0.4975, 0.2573], ["Si", "2a", 0.012, 0.3614, 0.7508], ["Si", "2a", 0.5136, 0.135, 0.0011], ["O", "2a", 0.0246, 0.2456, 0.5284], ["O", "2a", 0.0277, 0.2455, 0.9855], ["O", "2a", 0.2493, 0.4912, 0.867], ["O", "2a", 0.275, 0.0038, 0.8875], ["O", "2a", 0.5043, 0.2501, 0.7708], ["O", "2a", 0.5088, 0.2478, 0.228], ["O", "2a", 0.7586, 0.022, 0.1228], ["O", "2a", 0.7694, 0.4737, 0.6337]], "relaxed_in": "r²SCAN+U (U = 1 eV on V)", "starting_structure": "a calculated one from the Alexandria database"}, "values": {"has_imaginary_modes": false, "highest_frequency_cm-1": 1038, "optical_frequencies_at_gamma_cm-1": [125, 128, 166, 173, 173, 206, 212, 221, 226, 235, 239, 240, 245, 245, 251, 253, 267, 284, 302, 310, 317, 335, 345, 346, 352, 353, 362, 363, 375, 383, 390, 393, 395, 404, 412, 413, 422, 435, 436, 441, 453, 455, 467, 474, 474, 489, 508, 518, 523, 536, 541, 550, 557, 558, 564, 574, 587, 598, 602, 732, 737, 773, 775, 856, 861, 863, 877, 884, 890, 898, 899, 908, 914, 917, 933], "highest_longitudinal_frequency_at_gamma_cm-1": 1023, "frequencies_at_zone_boundary_cm-1": {"q = (0, 1/2, 0)": [88, 91, 99, 101, 151, 167, 182, 185, 195, 198, 213, 218, 220, 221, 226, 231, 243, 245, 260, 265, 292, 292, 321, 329, 338, 339, 355, 356, 369, 375, 382, 385, 388, 392, 404, 408, 410, 414, 422, 428, 431, 437, 437, 450, 453, 467, 468, 473, 487, 507, 516, 517, 530, 541, 549, 552, 562, 567, 584, 584, 612, 614, 737, 758, 774, 780, 856, 859, 867, 873, 887, 889, 904, 904, 913, 916, 946, 961], "q = (1/2, 0, 0)": [104, 120, 147, 161, 166, 167, 176, 189, 207, 217, 224, 228, 233, 240, 244, 253, 260, 262, 267, 277, 278, 295, 312, 316, 325, 336, 338, 345, 347, 353, 355, 365, 368, 388, 389, 400, 407, 407, 408, 424, 428, 432, 441, 453, 457, 464, 468, 477, 488, 501, 512, 529, 536, 542, 548, 557, 560, 568, 577, 590, 603, 612, 739, 753, 781, 785, 859, 864, 866, 886, 887, 892, 895, 909, 910, 913, 929, 1038], "q = (0, 0, 1/2)": [119, 119, 139, 139, 157, 157, 195, 195, 211, 211, 221, 221, 228, 228, 238, 238, 254, 254, 288, 288, 290, 290, 308, 308, 328, 328, 339, 339, 345, 345, 372, 372, 389, 389, 397, 397, 409, 409, 418, 418, 430, 430, 445, 445, 464, 464, 478, 478, 488, 488, 508, 508, 529, 529, 554, 554, 563, 563, 600, 600, 614, 614, 743, 743, 779, 779, 866, 866, 875, 875, 888, 888, 898, 898, 910, 910, 961, 961], "q = (1/2, 0, 1/2)": [128, 128, 141, 141, 174, 174, 204, 204, 209, 209, 223, 223, 226, 226, 235, 235, 261, 261, 273, 273, 288, 288, 310, 310, 336, 336, 345, 345, 348, 348, 367, 367, 381, 381, 401, 401, 412, 412, 419, 419, 429, 429, 438, 438, 464, 464, 478, 478, 496, 496, 513, 513, 531, 532, 546, 546, 555, 555, 600, 600, 608, 608, 741, 741, 782, 782, 865, 865, 876, 876, 882, 882, 903, 904, 916, 916, 963, 963], "q = (1/2, 1/2, 0)": [129, 138, 142, 143, 156, 163, 189, 192, 199, 204, 215, 218, 228, 232, 238, 245, 266, 272, 280, 286, 302, 302, 316, 318, 326, 331, 332, 336, 345, 352, 353, 361, 385, 387, 392, 403, 408, 413, 415, 417, 428, 432, 439, 439, 460, 467, 468, 474, 489, 500, 511, 516, 534, 535, 550, 552, 567, 569, 574, 577, 617, 621, 742, 759, 785, 787, 859, 861, 877, 879, 895, 897, 903, 906, 915, 916, 950, 964], "q = (1/2, 1/2, 1/2)": [135, 135, 156, 156, 174, 175, 185, 185, 195, 195, 211, 211, 236, 236, 242, 242, 250, 250, 268, 268, 283, 283, 308, 308, 333, 333, 338, 338, 370, 370, 381, 381, 393, 393, 400, 400, 408, 408, 413, 413, 424, 424, 443, 443, 460, 460, 476, 476, 489, 489, 511, 511, 534, 534, 548, 548, 566, 566, 593, 593, 607, 607, 746, 746, 784, 784, 861, 861, 880, 880, 890, 890, 903, 903, 912, 912, 964, 964], "q = (0, 1/2, 1/2)": [139, 139, 152, 152, 158, 158, 188, 188, 200, 200, 218, 218, 233, 233, 237, 237, 248, 248, 277, 277, 288, 288, 306, 306, 326, 326, 338, 338, 365, 365, 385, 385, 394, 394, 403, 403, 409, 409, 421, 421, 428, 428, 441, 441, 456, 456, 470, 470, 484, 484, 510, 510, 530, 530, 545, 545, 570, 570, 600, 600, 614, 614, 748, 748, 782, 782, 863, 863, 870, 870, 891, 891, 897, 897, 912, 912, 973, 973]}, "dispersion_cm-1": {"(ζ, 0, 0)": {"ζ = 0": [0, 0, 0, 128, 152, 173, 173, 181, 207, 212, 221, 226, 235, 239, 240, 245, 246, 252, 253, 267, 284, 309, 312, 317, 335, 346, 347, 352, 353, 363, 370, 383, 390, 393, 395, 400, 411, 413, 419, 422, 435, 436, 441, 453, 455, 468, 473, 482, 489, 508, 518, 523, 536, 541, 550, 558, 558, 570, 576, 587, 597, 602, 737, 742, 775, 785, 856, 863, 864, 879, 884, 893, 898, 907, 913, 914, 933, 1023], "ζ = 1/4*": [62, 64, 123, 135, 166, 173, 184, 200, 205, 206, 214, 226, 230, 237, 239, 245, 247, 250, 260, 271, 291, 298, 313, 319, 337, 339, 343, 345, 353, 368, 371, 372, 380, 387, 393, 397, 404, 405, 417, 419, 430, 436, 440, 453, 454, 468, 477, 479, 483, 504, 516, 522, 532, 548, 553, 556, 561, 572, 576, 585, 600, 608, 738, 747, 778, 785, 857, 864, 866, 882, 886, 893, 897, 909, 911, 913, 931, 1031], "ζ = 1/2": [104, 120, 147, 161, 166, 167, 176, 189, 207, 217, 224, 228, 233, 240, 244, 253, 260, 262, 267, 277, 278, 295, 312, 316, 325, 336, 338, 345, 347, 353, 355, 365, 368, 388, 389, 400, 407, 407, 408, 424, 428, 432, 441, 453, 457, 464, 468, 477, 488, 501, 512, 529, 536, 542, 548, 557, 560, 568, 577, 590, 603, 612, 739, 753, 781, 785, 859, 864, 866, 886, 887, 892, 895, 909, 910, 913, 929, 1038]}, "(0, ζ, 0)": {"ζ = 0": [0, 0, 0, 125, 153, 166, 173, 173, 206, 212, 221, 229, 235, 239, 240, 245, 246, 251, 253, 273, 284, 302, 310, 318, 335, 345, 347, 353, 361, 362, 371, 375, 383, 390, 393, 395, 404, 412, 413, 422, 436, 436, 441, 453, 461, 467, 474, 489, 505, 514, 523, 523, 537, 541, 555, 557, 564, 569, 574, 587, 598, 603, 732, 760, 773, 780, 857, 861, 865, 877, 885, 890, 899, 908, 913, 917, 929, 966], "ζ = 1/4*": [45, 53, 91, 125, 137, 149, 175, 193, 199, 212, 215, 218, 225, 234, 240, 242, 248, 253, 256, 260, 283, 304, 317, 319, 332, 347, 351, 358, 361, 369, 375, 379, 382, 392, 398, 400, 407, 415, 418, 426, 432, 436, 445, 447, 457, 465, 472, 484, 496, 512, 516, 521, 532, 546, 548, 559, 563, 564, 577, 587, 606, 610, 734, 759, 774, 780, 856, 862, 864, 876, 885, 889, 902, 907, 911, 919, 936, 965], "ζ = 1/2": [88, 91, 99, 101, 151, 167, 182, 185, 195, 198, 213, 218, 220, 221, 226, 231, 243, 245, 260, 265, 292, 292, 321, 329, 338, 339, 355, 356, 369, 375, 382, 385, 388, 392, 404, 408, 410, 414, 422, 428, 431, 437, 437, 450, 453, 467, 468, 473, 487, 507, 516, 517, 530, 541, 549, 552, 562, 567, 584, 584, 612, 614, 737, 758, 774, 780, 856, 859, 867, 873, 887, 889, 904, 904, 913, 916, 946, 961]}, "(0, 0, ζ)": {"ζ = 0": [0, 0, 0, 128, 128, 167, 173, 173, 206, 212, 221, 226, 235, 239, 240, 245, 245, 251, 253, 267, 284, 303, 310, 317, 338, 346, 346, 352, 353, 363, 364, 378, 383, 390, 393, 395, 404, 412, 413, 422, 435, 440, 448, 455, 461, 473, 473, 481, 489, 508, 518, 524, 536, 542, 550, 558, 560, 564, 587, 597, 602, 607, 737, 741, 775, 777, 856, 863, 874, 878, 884, 892, 898, 900, 912, 914, 933, 975], "ζ = 1/4*": [71, 72, 125, 134, 135, 176, 179, 183, 208, 208, 214, 214, 226, 231, 232, 246, 253, 256, 267, 274, 299, 300, 314, 316, 334, 339, 341, 342, 350, 357, 362, 382, 385, 389, 393, 394, 407, 407, 419, 421, 432, 433, 446, 454, 463, 469, 471, 479, 487, 496, 511, 512, 536, 537, 553, 557, 558, 575, 584, 601, 606, 613, 740, 742, 777, 778, 858, 867, 872, 878, 884, 891, 899, 902, 909, 913, 943, 972], "ζ = 1/2": [119, 119, 139, 139, 157, 157, 195, 195, 211, 211, 221, 221, 228, 228, 238, 238, 254, 254, 288, 288, 290, 290, 308, 308, 328, 328, 339, 339, 345, 345, 372, 372, 389, 389, 397, 397, 409, 409, 418, 418, 430, 430, 445, 445, 464, 464, 478, 478, 488, 488, 508, 508, 529, 529, 554, 554, 563, 563, 600, 600, 614, 614, 743, 743, 779, 779, 866, 866, 875, 875, 888, 888, 898, 898, 910, 910, 961, 961]}}, "density_of_states": {"bin_width_cm-1": 100, "percent_of_modes": [1, 10, 17, 18, 19, 13, 3, 5, 8, 7, 0]}, "mean_frequency_cm-1": 468, "mean_frequency_by_element_cm-1": {"V": 284, "Si": 568, "O": 512}, "debye_temperature_of_the_mean_frequency_K": 897, "widest_gap_cm-1": 111, "branch_groups": [{"branches": 62, "range_cm-1": [0, 621], "kinetic_energy_percent": {"O": 59, "V": 29, "Si": 12}}, {"branches": 2, "range_cm-1": [732, 760], "kinetic_energy_percent": {"O": 71, "Si": 28}}, {"branches": 2, "range_cm-1": [773, 789], "kinetic_energy_percent": {"O": 70, "Si": 29}}, {"branches": 10, "range_cm-1": [852, 923], "kinetic_energy_percent": {"O": 72, "Si": 27}}, {"branches": 2, "range_cm-1": [929, 1038], "kinetic_energy_percent": {"O": 61, "Si": 39}}], "zero_point_energy_meV_per_atom": 87.0, "vibrational_free_energy_meV_per_atom": {"50 K": 87, "100 K": 86, "200 K": 81, "298 K": 71, "600 K": 6, "1000 K": -133}, "vibrational_entropy_J_per_K_mol_atoms": {"50 K": 0.3, "100 K": 2.0, "200 K": 7.7, "298 K": 13.4, "600 K": 27.2, "1000 K": 38.9}, "isochoric_heat_capacity_J_per_K_mol_atoms": {"50 K": 1.0, "100 K": 4.6, "200 K": 12.0, "298 K": 16.6, "600 K": 22.1, "1000 K": 23.8}, "isochoric_specific_heat_at_298_K_J_per_g_K": 0.641, "mean_on_site_force_constant_N_per_m": {"V": 291, "Si": 654, "O": 295}, "rms_displacement_along_one_axis_at_298_K_Å": {"V": 0.061, "Si": 0.056, "O": 0.069}, "rms_displacement_along_one_axis_at_0_K_Å": {"V": 0.038, "Si": 0.039, "O": 0.051}, "rms_displacement_by_axis_at_298_K_Å": {"V": {"a": 0.064, "b": 0.058, "c": 0.06}, "Si": {"a": 0.056, "b": 0.055, "c": 0.059}, "O": {"a": 0.07, "b": 0.068, "c": 0.069}}}, "ground_state": {"method": "r²SCAN+U", "program": "dft", "energy_above_hull_meV_per_atom": 26, "magnetic_order": "antiferromagnetic"}, "notes_on_the_results": {"notes": ["The zone's boundary is listed only where a wave doubles the cell. The softest mode there has 47% of its kinetic energy on V, 37% on O and 17% on Si.", "The forces are those of its calculated antiferromagnetic order at 0 K.", "Its d or f orbitals are ordered, and how its modes split depends on which of their states the search found.", "The remaining notes are on the crystal's structure and ground state.", "The crystal's relaxation began in space group Cmce with 26 atoms in the primitive cell, and didn't keep that symmetry."]}, "run_times": {"this_property": ["r²SCAN+U single point, 703 runs (spin-polarised): from 78 s (26 atoms, 256 k-points) to 6.0 min (52 atoms, 128 k-points) on 16 vCPUs, summing to 39 h.", "PBEsol+U single point, 3 runs (26 atoms, spin-polarised): from 31 s (48 k-points) to 3.1 min (192 k-points) on 4 vCPUs, summing to 4.3 min.", "PBEsol+U search for the lowest filling of the orbitals (26 atoms, 12 k-points, spin-polarised, light settings): 82 s on 4 vCPUs (Intel Xeon 6975P-C).", "PBEsol+U relaxation (26 atoms, 80 k-points, spin-polarised, 10 steps): 6.8 min on 4 vCPUs (Intel Xeon Platinum 8488C).", "PBEsol+U relaxation (26 atoms, 144 k-points, spin-polarised, 2 steps): 5 s on one H100 GPU.", "PBEsol+U single point with band energies (26 atoms, 144 k-points, bands at 276 k-points, spin-polarised): 2.1 min on 16 vCPUs (AMD EPYC).", "PBEsol+U single point with band energies, 2 runs (26 atoms, 144 k-points, spin-polarised): 76 s (bands at 15 k-points) and 1.7 min (bands at 53 k-points) on 4 vCPUs.", "PBEsol+U DFPT permittivity and Born charges with their ground state (26 atoms, 144 k-points, 288-point k-mesh for the field's response in a reduced basis, spin-polarised): 8.3 min on 32 vCPUs (AMD EPYC).", "phonopy, phonon spectrum and thermal properties from given force constants (26 atoms): 48 s on 4 vCPUs (Intel Xeon).", "phonopy, phonon density of states from given force constants (26 atoms): 16 s on 4 vCPUs (Intel Xeon).", "phonopy, phonon dispersion from given force constants (26 atoms): 2 s on 4 vCPUs (Intel Xeon).", "Together these used 626 vCPU-hours and 5 s of an H100."]}}